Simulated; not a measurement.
{"formula": "Mn2Pd6Au", "space_group": "Fmmm", "property": "electric field gradients and quadrupole couplings", "method": {"name": "r²SCAN", "program": "our DFT code", "known_error": "These runs use our DFT code's usual PAW data, as the ground state did."}, "notes": ["The gradients are for atoms at rest. Vzz is the tensor's principal value of largest size. A coupling is the size of eQVzz/h, for the isotope's tabulated quadrupole moment Q (Stone, IAEA, INDC(NDS)-0833, 2021). A site's number counts its element's sites in the structure's order.", "Spin–orbit coupling is left out, which can move the gradients at and beside Au. In our tests it moved some heavy elements' by next to nothing, and Bi's in Bi₂Se₃ by over half.", "The gradients are those of the magnetic state, whose order, uneven filling of the orbitals or slight distortion can give a site a gradient or an asymmetry that the structure's symmetry forbids. Where it makes a site's atoms differ, the largest is given. An NQR line leaves out the hyperfine field of that order, which would split it.", "The remaining notes are on the crystal's structure and ground state.", "r²SCAN can give a metal moments that are too large, or that the real one lacks, and can choose the wrong order."], "caution": "Some of these results are doubtful; see the notes after them.", "values": {"sites": {"Mn": {"Vzz_1e21_V_per_m2": -1.24, "asymmetry": 0.2, "isotope": "55Mn", "quadrupole_coupling_size_MHz": 9.91, "highest_NQR_line_MHz": 2.95}, "Pd1": {"Vzz_1e21_V_per_m2": -2.52, "asymmetry": 0.01, "isotope": "105Pd", "quadrupole_coupling_size_MHz": 40.2, "highest_NQR_line_MHz": 12.1}, "Pd2": {"Vzz_1e21_V_per_m2": 3.04, "asymmetry": 0.61, "isotope": "105Pd", "quadrupole_coupling_size_MHz": 48.6, "highest_NQR_line_MHz": 13.7}, "Au": {"Vzz_1e21_V_per_m2": -7.34, "asymmetry": 0.15, "Vzz_axis": "along b", "isotope": "197Au", "quadrupole_coupling_size_MHz": 97.1, "highest_NQR_line_MHz": 48.7}}}, "structure": {"cell": {"a": 4.012, "b": 11.347, "c": 11.969}, "sites": [["Mn", "8i", 0, 0, 0.3363], ["Pd", "8h", 0, 0.3328, 0], ["Pd", "16m", 0, 0.1622, 0.1702], ["Au", "4a", 0, 0, 0]], "relaxed_in": "r²SCAN", "starting_structure": "a calculated one from the Alexandria database"}, "ground_state": {"method": "r²SCAN", "program": "our DFT code", "energy_above_hull_meV_per_atom": 14, "magnetic_order": "antiferromagnetic"}, "notes_on_the_results": {"notes": ["By Löwdin's projections in our DFT code, Au's d orbitals hold 9.69 electrons, and dxy + dx²−y² − (dxz + dyz)/2 − dz² is −0.01, with z along the axis of Vzz. These counts move charge from anions to cations, so they compare only between sites with like neighbours, and to about 0.03 electron. A positive imbalance makes Vzz more positive, but uneven p orbitals, which aren't counted, often outweigh it.", "The gradient at Pd1 and Pd2 is what is left of large parts that cancel. In our repeats of gradients over 0.3 × 10²¹ V/m² that passed our other checks, our DFT code's and VASP's sizes differed by over a quarter at 3 of 36 sites of Pd.", "The gradient at Au is less sure than the known error says. Those of linear gold(I) were 11 to 38% too small, and those of square-planar gold(III) up to 1.9 mm/s off, most of all where the measured one is near zero.", "At Mn, Pd1 and Pd2, a coarser mesh of k-points may change the gradient by up to a quarter, or by 0.04 × 10²¹ V/m² where it is small."]}, "run_times": {"this_property": ["Our DFT code, r²SCAN single point with electric field gradients (9 atoms, 3,000 k-points, spin-polarised): 3.8 min on 16 vCPUs (Intel Xeon).", "Our DFT code, r²SCAN single point with electric field gradients on a coarser k-mesh as a check (9 atoms, 1,536 k-points, spin-polarised): 2.3 min on 16 vCPUs (Intel Xeon).", "Our DFT code, r²SCAN single point (9 atoms, 648 k-points, spin-polarised): 74 s on 16 vCPUs (AMD EPYC).", "Together these used 2.0 vCPU-hours."]}}